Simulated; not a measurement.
{"formula": "SbF5", "space_group": "C2/c", "property": "effective masses", "method": {"name": "r²SCAN+rVV10 without spin–orbit coupling or phonons, as the bare bands' conductivity masses, averaged over each edge's carriers at 300 K", "program": "The DFT code and BoltzTraP2 26.3.1", "known_error": "We have no test on bands as narrow as its holes', whose masses depend strongly on the functional, and whose real carriers often hop as small polarons, while in our tests the electrons' masses of 12 semiconductors were 8% off HSE06's."}, "notes": ["A carrier's mass is the harmonic mean over directions.", "The distance to the next band is the least at one k-point, among the states within 0.1 eV of the edge.", "Values are capped at 50 mₑ. A heavier mass is only rough, and the interpolation's noise can make it far too light.", "Coordinates of k are in the reciprocal axes of the conventional cell.", "The remaining notes are on the crystal's structure and ground state.", "The gap of a halide in r²SCAN+rVV10 is typically 25 to 35% too narrow, by our tests."], "values": {"electron_mass_mₑ": 0.86, "electron_masses_by_direction_mₑ": {"at 3° from [101]": 0.74, "along b": 0.93, "at 21° from a": 0.94}, "electron_density_of_states_mass_mₑ": 0.84, "effective_density_of_conduction_states_at_300_K_per_cm3": 1.9e+19, "conduction_bottom_at": "Γ", "distance_to_the_next_conduction_band_eV": 1.9, "hole_mass_mₑ": 12, "hole_masses_by_direction_mₑ": {"at 6° from [10−1]": 4.5, "at 14° from [101]": "over 50", "along b": "over 50"}, "hole_density_of_states_mass_mₑ": 27, "effective_density_of_valence_states_at_300_K_per_cm3": 3.5e+21, "valence_top_at": "zone-boundary point k = (0.5, 0.5, −0.5)", "distance_to_the_next_valence_band_eV": 0.0}, "structure": {"cell": {"a": 5.103, "b": 9.322, "c": 7.251, "beta": 106.2}, "sites": [["Sb", "4c", 0.25, 0.25, 0], ["F", "4e", 0, 0.6739, 0.25], ["F", "8f", 0.039, 0.1511, 0.4509], ["F", "8f", 0.1766, 0.4072, 0.1342]], "relaxed_in": "r²SCAN+rVV10", "starting_structure": "a calculated one from the Alexandria database"}, "ground_state": {"method": "r²SCAN+rVV10", "program": "dft", "energy_above_hull_meV_per_atom": 10, "magnetic_order": "none"}, "notes_on_the_results": {"notes": ["Holes, whose edge lies at the zone-boundary point k = (0.5, 0.5, −0.5): 4.54 mₑ at 6° from [10−1], 63 at 14° from [101] and 120 along b, with a harmonic mean of 12.3. Their density-of-states mass, with all bands and valleys, is 26.7 mₑ. At the edge's own wavevector, the next band lies 0.16 eV lower. Among the states within 0.1 eV of the edge, that vertical distance falls to zero.", "The remaining notes are on the crystal's structure and ground state.", "The crystal's relaxation began in space group P2_1/c with 24 atoms in the primitive cell, and ended within 0.03 Å of the higher symmetry of space group C2/c.", "The crystal lies 10 meV per atom above another structure of this formula, one built by analogy with a form of BiF₅, in space group I4/m."]}, "run_times": {"this_property": ["r²SCAN+rVV10 single point with band energies, 5 runs (12 atoms, 75 k-points): from 7 s (bands at 98 k-points) to 11 s (bands at 320 k-points) on 16 vCPUs (AMD EPYC), summing to 44 s.", "r²SCAN+rVV10 single point with band energies (12 atoms, 75 k-points, bands at 1 k-point): 8 s on 4 vCPUs (AMD EPYC).", "BoltzTraP2, band interpolation and Boltzmann transport (12 atoms, 6 bands, 611 irreducible k-points): 11 s on 4 vCPUs (AMD EPYC).", "Together these used 13 vCPU-minutes."]}}